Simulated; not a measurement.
{"formula": "Ti3SbTe3", "space_group": "P6_3/m", "property": "Mössbauer parameters", "of": {"nucleus": "121Sb"}, "method": {"name": "r²SCAN+rVV10", "program": "dft", "known_error": "In our tests its isomer shifts missed 16 measured ones by 0.5 mm/s on average, and its quadrupole couplings missed 83 measured ones of various elements, three of them Sb's, by 10% in the median."}, "notes": ["The parameters are for atoms at rest. Velocities are for the γ ray of 37.13 keV. The coupling is eQVzz, for the ground level's tabulated quadrupole moment Q of −543 mb (Stone, IAEA, INDC(NDS)-0833, 2021).", "The hyperfine field rests on the calculated magnetic order, leaves out its orbital and dipolar parts, and isn't given as a value. At Sb in Pd₂MnSb it was 15% too large (Phys. Rev. C 13, OSTI 7362589).", "The isomer shift is against InSb, from the density at the nucleus by a straight line that is fitted to the measured shifts of 16 sites. In our tests that line put InSb itself at +0.47 mm/s, and not at zero. How well it ranks similar crystals hasn't been tested.", "Spin–orbit coupling is left out, which can move the gradients at and beside Sb and Te. In our tests it moved some heavy elements' by next to nothing, and Bi's in Bi₂Se₃ by over half.", "The gradients are those of the magnetic state, whose order, uneven filling of the orbitals or slight distortion can give a site a gradient or an asymmetry that the structure's symmetry forbids.", "The remaining notes are on the crystal's structure and ground state.", "r²SCAN+rVV10 can give a metal moments that are too large, or that the real one lacks, and can choose the wrong order."], "caution": "The crystal's structure or ground state is in some doubt; see the notes after the results.", "values": {"sites": {"Sb": {"isomer_shift_mm_per_s": 1.08, "quadrupole_coupling_mm_per_s": -1.26, "Vzz_1e21_V_per_m2": 2.87, "asymmetry": 0.27, "Vzz_axis": "along c", "contact_hyperfine_field_T": null}}}, "structure": {"cell": {"a": 10.565, "c": 3.856}, "sites": [["Ti", "6h", 0.492, 0.1279, 0.25], ["Sb", "2c", "1/3", "2/3", 0.25], ["Te", "6h", 0.3454, 0.2951, 0.25]], "relaxed_in": "r²SCAN+rVV10", "starting_structure": "a guess, made by putting other elements into another crystal's structure, and relaxing or resizing it with learned potentials"}, "ground_state": {"method": "r²SCAN+rVV10", "program": "dft", "energy_above_hull_meV_per_atom": 6, "magnetic_order": "ferrimagnetic", "kind_of_order_is_decided_in_this_method": false}, "notes_on_the_results": {"notes": ["At Sb the calculation gives a contact hyperfine field of −7.1 T, counted as positive along the crystal's net spin moment.", "By Löwdin's projections, Sb's valence shell holds 1.62 s and 3.87 p electrons, of which the p orbital along the axis of Vzz holds 1.27 electrons, and the two across it 1.30 each on average. These counts move charge from anions to cations, so they compare only between sites with like neighbours, and to about 0.03 electron. In our tests an imbalance of under 0.2 electron followed the gradient poorly. In a few test crystals an s electron was worth about −19 mm/s of shift, and a p electron +1.", "The remaining notes are on the crystal's structure and ground state.", "The magnetic order is undecided, since the lowest states are too close to rank with confidence.", "In its magnetic order, a distortion strains the crystal by up to 0.2% and shifts atoms by up to 0.02 Å, which is averaged out in the structure that is given."]}, "run_times": {"this_property": ["r²SCAN+rVV10 single point with electric field gradients, 2 runs (14 atoms, spin-polarised): 63 s (240 k-points) and 2.6 min (504 k-points) on 16 vCPUs (AMD EPYC).", "r²SCAN+rVV10 single point (14 atoms, 240 k-points, spin-polarised): 93 s on 16 vCPUs (AMD EPYC).", "Together these used 83 vCPU-minutes."]}}